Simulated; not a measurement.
{"material": "amorphous SiO₂/largely crystalline HfO₂ with an oxide layer of 50% Ac and 50% Hg", "family": "dipole layers between amorphous silica and largely crystalline hafnia", "design": {"dopant": "Hg", "codopant": "Ac", "share": 50}, "added_cations_1e14_per_cm2": {"Ac": 3.63, "Hg": 3.63}, "method": "Learned potentials made this structure. NEP89 quenched the two films, and PET-MAD relaxed them, and then, with every mass set to 25 u, melted the middle of the stack at 5000 K, held it at 3200 K for 4.5 ps, cooled it to 1400 K in 9 ps and then to 100 K, and relaxed it. r²SCAN at 500 eV (PAW, Γ point, dipole correction) then relaxed it for up to 12 steps, towards 0.12 eV/Å. Atoms tagged 0 stayed where the potentials put them, and those tagged 2 moved as one body. The undoped stacks' and crystalline oxides' values were calculated beforehand in the DFT code, with the same PAW files. A threshold shift is the vacuum step of a blank, which is the same stack with a layer of HfO₂, less this stack's.", "check_against_measurements": "This method missed its check: for six elements, differences between mean shifts were 0.32 V off, where 0.25 was allowed and predicting no change gives 0.44. That supports a large change's direction, and not its size. The other quantities are unchecked. No measured shift was compared for Ac. No measured shift was compared for Hg.", "limits": "There is no silicon channel, gate metal or fixed charge, and the layer was put at the interface by hand. The potentials have no explicit long-range electrostatics. PET-MAD's energies favour large dipoles more than r²SCAN's do, so it probably exaggerates differences between layers. The slab's free faces can set its gap. The melt's height is fixed by an assumed volume for each oxide, which the added thickness mostly repeats.", "note": "This is one small glass. Its step scatters from glass to glass by 0.6 to 1.2 V, depending on the layer, so only the mean of many is a prediction. A state's shares are as the DFT code divides it among the atoms, and another division would give other shares.", "zero_of_the_shifts": "The blank only adds HfO₂ to HfO₂, which should shift nothing, yet its vacuum step lies 0.26 ± 0.05 V from that of the stack with no layer, for an unknown cause. So the zero of these shifts is unsure by about that much, and those from the blank were mostly more negative than the measured ones.", "left_out_of_the_mean_because": "the gap was under 0.2 eV", "r2SCAN": {"vacuum_step_hafnia_less_silica_eV": -1.375, "slab_gap_eV": 0.056, "highest_filled_state_shares": {"O": 0.91, "Si": 0.01, "Hf": 0.03, "Hg": 0.04, "Ac": 0.02}, "lowest_empty_state_shares": {"O": 0.94, "Si": 0.0, "Hf": 0.04, "Hg": 0.01, "Ac": 0.01}, "threshold_shift_V": -0.118, "largest_force_left_eV_per_angstrom": 0.849, "dopants": {"Ac": {"effective_coordination_number": 5.57, "oxygen_bond_angstrom": 2.53, "share_of_its_oxygens_on_Si": 0.55, "share_of_its_oxygens_on_Hf": 0.45}, "Hg": {"effective_coordination_number": 1.66, "oxygen_bond_angstrom": 2.119, "share_of_its_oxygens_on_Si": 0.71, "share_of_its_oxygens_on_Hf": 0.14}}, "Si_O_Si_bridges": 42, "oxygens_on_one_Si": 12, "O_O_bonds": 0}, "structure_from_the_learned_potentials": {"cell_angstrom": [10.5, 10.5, 30.0], "elements": "O Si Si O O Si Si O O Si O O Si O O O O O Si O O O O O O O O O Si O O Si O O O Si Si O O O Si O O O Si O O Si O O Si Si Si O Si O O O O Si O O Si Si Si O Si Si O O O O Hf Hf O Hf Hf O O O Hf Hf O O O O O O O O O O Hf O O O Hf Hf Hf O O O O O O Hf O Hf O O O O O O O O O Hf Hf Hf O O O Hf O O O Hf O O Hf Hf Hf O O Hf O O Hf O O Hf O Hf O Hg O O Hg O Ac O O O O Ac O Ac Ac Hg O Hg", "tags": "100010111110100100110000101010101110111100001000010111000110101000100110121112112212122212122221121221112221121211222221211111121211212222111122111111111111111111", "positions_angstrom": [[10.283, 0.085, 10.216], [2.773, 7.508, 6.362], [5.548, 6.995, 7.166], [3.584, 1.217, 8.107], [2.745, 1.193, 10.636], [3.217, 6.475, 8.872], [9.696, 5.516, 10.85], [4.719, 2.485, 12.633], [4.486, 9.82, 9.96], [5.213, 9.106, 11.228], [8.328, 2.485, 9.473], [2.497, 7.604, 7.962], [4.223, 10.112, 17.221], [8.548, 8.969, 6.204], [0.393, 4.509, 6.941], [1.841, 7.887, 12.617], [6.854, 7.806, 7.678], [10.115, 5.268, 9.304], [3.942, 0.877, 9.671], [6.405, 8.067, 10.846], [9.142, 8.653, 8.774], [6.147, 5.694, 6.404], [2.276, 0.732, 5.975], [8.913, 0.657, 7.741], [0.578, 5.976, 11.591], [10.33, 0.14, 5.597], [3.272, 8.857, 17.23], [8.212, 4.478, 7.648], [3.19, 8.38, 13.514], [4.796, 1.503, 5.825], [9.152, 4.09, 11.475], [2.027, 4.667, 6.894], [2.884, 6.737, 10.426], [8.357, 9.284, 12.062], [5.239, 1.86, 9.932], [0.05, 9.358, 9.195], [5.358, 3.468, 9.839], [9.221, 1.693, 17.07], [6.018, 10.331, 12.062], [4.337, 8.344, 12.326], [6.69, 4.342, 7.105], [7.545, 0.778, 5.481], [4.416, 7.71, 6.21], [2.776, 3.269, 6.485], [7.551, 0.092, 11.498], [5.593, 3.934, 8.247], [2.401, 5.958, 5.926], [9.656, 5.201, 7.756], [9.346, 6.672, 7.145], [7.939, 1.659, 11.884], [8.824, 0.057, 6.209], [3.724, 3.638, 12.164], [1.533, 7.276, 11.154], [0.795, 8.187, 10.078], [1.202, 10.078, 6.302], [2.55, 5.073, 8.382], [4.798, 6.534, 8.526], [8.639, 6.716, 11.015], [4.053, 4.073, 10.568], [6.364, 1.635, 6.238], [6.644, 3.881, 10.796], [6.475, 1.238, 7.82], [8.018, 3.036, 10.962], [3.366, 1.736, 6.592], [7.773, 1.135, 8.803], [0.888, 9.844, 7.892], [7.672, 7.745, 11.85], [8.456, 7.984, 7.47], [6.737, 3.186, 5.993], [2.151, 3.333, 12.537], [7.424, 0.034, 9.901], [1.851, 8.677, 5.709], [4.557, 3.81, 20.326], [4.536, 2.291, 24.093], [4.041, 4.964, 13.077], [7.899, 3.596, 20.411], [1.03, 8.756, 20.168], [2.785, 1.143, 24.518], [0.402, 2.006, 19.769], [5.479, 7.412, 19.57], [2.782, 10.208, 22.99], [6.288, 10.207, 22.988], [7.579, 1.146, 14.708], [4.535, 3.544, 22.512], [6.109, 6.486, 16.651], [6.288, 8.834, 24.458], [9.786, 8.833, 24.47], [8.046, 8.796, 22.507], [2.694, 9.983, 20.928], [2.783, 6.395, 24.519], [6.349, 9.847, 20.866], [4.536, 0.819, 22.703], [9.783, 4.953, 22.994], [8.035, 6.072, 22.699], [6.286, 1.142, 24.516], [3.014, 4.338, 16.243], [8.195, 8.722, 20.363], [4.535, 7.542, 24.09], [7.595, 2.494, 16.165], [1.027, 8.796, 22.507], [8.038, 3.546, 22.51], [8.01, 9.996, 18.758], [2.767, 7.663, 19.898], [8.29, 1.8, 19.799], [1.034, 0.823, 22.701], [2.782, 4.955, 22.997], [4.534, 6.069, 22.704], [1.359, 3.599, 20.118], [6.32, 4.913, 20.839], [6.287, 3.584, 24.465], [0.87, 4.866, 18.744], [8.037, 0.822, 22.698], [3.697, 1.091, 16.703], [8.106, 7.266, 18.917], [1.034, 3.544, 22.514], [2.781, 8.835, 24.458], [6.285, 6.394, 24.517], [8.037, 2.289, 24.092], [6.285, 4.956, 22.994], [6.448, 6.069, 18.508], [4.536, 8.794, 22.507], [4.997, 4.562, 18.468], [0.752, 9.962, 18.642], [6.518, 0.842, 19.288], [9.743, 4.594, 20.852], [4.753, 10.276, 18.812], [0.506, 7.433, 18.554], [8.037, 7.542, 24.09], [9.725, 10.001, 20.811], [9.781, 3.581, 24.468], [9.797, 0.77, 18.741], [4.193, 3.04, 17.152], [1.032, 7.542, 24.091], [2.88, 4.768, 20.955], [9.782, 6.39, 24.519], [9.785, 10.204, 22.992], [9.785, 1.138, 24.519], [1.033, 6.07, 22.703], [4.312, 8.854, 20.323], [5.963, 2.357, 20.504], [3.156, 2.874, 19.19], [9.776, 6.062, 19.305], [2.785, 3.584, 24.469], [1.034, 2.289, 24.096], [3.376, 7.189, 14.591], [7.33, 8.779, 16.226], [5.559, 9.925, 16.272], [8.105, 4.719, 18.746], [1.028, 1.16, 11.88], [6.225, 2.046, 17.726], [2.534, 6.673, 17.531], [5.459, 3.089, 15.564], [3.139, 9.89, 14.01], [7.282, 7.085, 13.237], [9.844, 7.441, 20.783], [5.011, 0.908, 14.258], [7.955, 4.166, 15.267], [6.072, 5.436, 14.493], [1.883, 5.212, 14.158], [9.566, 7.562, 15.995], [0.747, 6.423, 15.831], [9.649, 1.184, 13.798]]}, "structure_after_r2SCAN": {"cell_angstrom": [10.5, 10.5, 30.0], "elements": "O Si Si O O Si Si O O Si O O Si O O O O O Si O O O O O O O O O Si O O Si O O O Si Si O O O Si O O O Si O O Si O O Si Si Si O Si O O O O Si O O Si Si Si O Si Si O O O O Hf Hf O Hf Hf O O O Hf Hf O O O O O O O O O O Hf O O O Hf Hf Hf O O O O O O Hf O Hf O O O O O O O O O Hf Hf Hf O O O Hf O O O Hf O O Hf Hf Hf O O Hf O O Hf O O Hf O Hf O Hg O O Hg O Ac O O O O Ac O Ac Ac Hg O Hg", "tags": "100010111110100100110000101010101110111100001000010111000110101000100110121112112212122212122221121221112221121211222221211111121211212222111122111111111111111111", "positions_angstrom": [[10.306, 0.165, 10.201], [2.773, 7.508, 6.362], [5.548, 6.995, 7.166], [3.584, 1.217, 8.107], [2.845, 0.913, 10.648], [3.217, 6.475, 8.872], [9.682, 5.54, 10.836], [4.432, 2.581, 12.556], [4.606, 9.767, 9.815], [5.232, 9.092, 11.15], [8.305, 2.502, 9.465], [2.497, 7.604, 7.962], [4.347, 10.622, 17.203], [8.548, 8.969, 6.204], [0.393, 4.509, 6.941], [1.821, 7.852, 12.649], [6.854, 7.806, 7.678], [10.115, 5.268, 9.304], [4.03, 0.808, 9.605], [6.444, 8.076, 10.817], [9.142, 8.653, 8.774], [6.147, 5.694, 6.404], [2.276, 0.732, 5.975], [8.913, 0.657, 7.741], [0.569, 5.972, 11.589], [10.33, 0.14, 5.597], [3.386, 9.383, 17.341], [8.212, 4.478, 7.648], [3.194, 8.422, 13.447], [4.796, 1.503, 5.825], [9.091, 4.123, 11.446], [2.027, 4.667, 6.894], [2.863, 6.746, 10.418], [8.358, 9.355, 12.06], [5.26, 1.844, 9.944], [0.05, 9.358, 9.195], [5.302, 3.458, 9.801], [9.307, 2.158, 16.852], [5.97, 10.342, 12.01], [4.281, 8.368, 12.203], [6.69, 4.342, 7.105], [7.545, 0.778, 5.481], [4.416, 7.71, 6.21], [2.776, 3.269, 6.485], [7.504, 0.121, 11.487], [5.593, 3.934, 8.247], [2.401, 5.958, 5.926], [9.656, 5.201, 7.756], [9.346, 6.672, 7.145], [7.862, 1.706, 11.845], [8.824, 0.057, 6.209], [3.424, 3.638, 11.96], [1.528, 7.27, 11.163], [0.784, 8.251, 10.146], [1.202, 10.078, 6.302], [2.55, 5.073, 8.382], [4.798, 6.534, 8.526], [8.67, 6.77, 11.034], [3.915, 4.014, 10.413], [6.364, 1.635, 6.238], [6.561, 3.909, 10.778], [6.475, 1.238, 7.82], [7.944, 3.09, 10.923], [3.366, 1.736, 6.592], [7.773, 1.135, 8.803], [0.888, 9.844, 7.892], [7.692, 7.798, 11.853], [8.456, 7.984, 7.47], [6.737, 3.186, 5.993], [1.806, 3.172, 12.164], [7.46, 0.026, 9.894], [1.851, 8.677, 5.709], [4.657, 4.325, 20.144], [4.64, 2.885, 23.885], [3.524, 4.989, 12.84], [7.978, 4.162, 20.222], [1.197, 9.245, 20.155], [2.889, 1.737, 24.309], [0.734, 2.519, 19.264], [5.432, 7.953, 19.234], [2.886, 10.803, 22.782], [6.392, 10.801, 22.78], [7.746, 1.36, 14.598], [4.639, 4.138, 22.304], [6.1, 6.965, 16.476], [6.392, 9.428, 24.25], [9.89, 9.428, 24.262], [8.15, 9.39, 22.299], [2.766, 10.552, 20.675], [2.887, 6.99, 24.311], [6.478, 10.362, 20.665], [4.64, 1.414, 22.494], [9.887, 5.548, 22.786], [8.139, 6.666, 22.491], [6.39, 1.736, 24.308], [3.2, 4.74, 16.066], [8.33, 9.309, 20.197], [4.639, 8.136, 23.882], [7.596, 2.866, 15.966], [1.131, 9.39, 22.299], [8.142, 4.14, 22.302], [8.124, 10.556, 18.581], [2.824, 8.113, 19.907], [8.501, 2.385, 19.592], [1.138, 1.417, 22.493], [2.886, 5.549, 22.789], [4.638, 6.663, 22.496], [1.396, 4.212, 19.989], [6.404, 5.498, 20.597], [6.391, 4.178, 24.256], [1.026, 5.583, 18.6], [8.141, 1.417, 22.49], [3.747, 1.512, 16.572], [8.158, 7.835, 18.794], [1.138, 4.139, 22.306], [2.885, 9.429, 24.25], [6.389, 6.988, 24.309], [8.141, 2.884, 23.884], [6.389, 5.55, 22.786], [6.518, 6.6, 18.319], [4.64, 9.388, 22.299], [5.1, 5.066, 18.265], [0.71, 10.19, 18.363], [6.666, 1.392, 19.177], [9.893, 5.112, 20.597], [4.872, 10.913, 18.749], [0.611, 8.141, 18.287], [8.141, 8.136, 23.882], [9.87, 10.583, 20.603], [9.885, 4.176, 24.26], [9.887, 1.298, 18.514], [4.306, 3.437, 17.038], [1.136, 8.137, 23.883], [2.971, 5.295, 20.719], [9.886, 6.984, 24.311], [9.889, 10.798, 22.784], [9.889, 1.733, 24.311], [1.137, 6.664, 22.495], [4.395, 9.381, 20.148], [6.159, 2.929, 20.372], [3.298, 3.384, 18.998], [9.834, 6.64, 19.104], [2.889, 4.179, 24.261], [1.138, 2.883, 23.888], [3.518, 7.249, 14.524], [7.468, 9.242, 16.088], [5.668, 10.351, 16.265], [8.237, 5.305, 18.571], [0.951, 1.441, 11.395], [6.327, 2.598, 17.628], [2.872, 7.12, 17.398], [5.54, 3.296, 15.355], [3.102, 9.92, 13.945], [7.246, 7.196, 13.236], [9.98, 7.966, 20.594], [4.926, 1.02, 14.142], [7.951, 4.53, 15.132], [5.77, 5.705, 14.404], [1.66, 5.389, 14.226], [9.726, 8.096, 15.763], [0.93, 6.954, 15.785], [9.596, 1.356, 13.612]]}, "run_times": ["melt and quench of 2 cells with the learned potential PET-MAD, 64 runs (162 atoms): 2,187 to 12,971 s each on 4 vCPUs (AMD EPYC, Intel Xeon).", "r²SCAN relaxation, 117 runs (162 atoms): 395 to 4,771 s each on 16 vCPUs (AMD EPYC, Intel Xeon).", "HSE06 single point (162 atoms): 1,364 s on 16 vCPUs (AMD EPYC)."]}